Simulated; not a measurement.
{"formula": "Ba2Pt4Ga3Sb", "space_group": "P-4m2", "property": "plasma frequency and Fermi velocity", "method": {"name": "r²SCAN", "program": "The DFT code and BoltzTraP2 26.3.1", "known_error": "In our tests on 28 metals, its plasma frequencies missed the measured ones by 13% in the median and were mostly too high, most of all in the magnets Fe and FeSn, at 1.7 and 2.6 times the measured."}, "notes": ["BoltzTraP2 interpolated the bands from 252 irreducible k-points. The sums over the Fermi surface are at 300 K, without spin–orbit coupling. The plasma frequency is Drude's, unscreened. All electrons are taken to have one mean free path λ, which isn't calculated. Correlations that make electrons heavier are left out."], "structure": {"cell": {"a": 4.609, "c": 10.25}, "sites": [["Ba", "2g", 0, 0.5, 0.2415], ["Pt", "1a", 0, 0, 0], ["Pt", "1b", 0.5, 0.5, 0], ["Pt", "2g", 0, 0.5, 0.6302], ["Ga", "1c", 0.5, 0.5, 0.5], ["Ga", "2g", 0, 0.5, 0.884], ["Sb", "1d", 0, 0, 0.5]], "relaxed_in": "r²SCAN", "starting_structure": "a calculated one from the Alexandria database"}, "values": {"plasma_frequency_eV": 3.96, "rms_fermi_velocity_1e5_m_per_s": 5.97, "resistivity_times_mean_free_path_1e-16_ohm_m2": 20.0, "lowest_plasma_frequency_eV": 2.18, "highest_plasma_frequency_eV": 4.6, "resistivity_times_mean_free_path_along_best_axis_1e-16_ohm_m2": 15.1, "resistivity_times_mean_free_path_along_worst_axis_1e-16_ohm_m2": 56.2}, "ground_state": {"method": "r²SCAN", "program": "dft", "energy_above_hull_meV_per_atom": 51, "magnetic_order": "none"}, "notes_on_the_results": {"notes": ["The plasma frequency is 4.60 eV in the ab plane and 2.18 along c, with a root mean square of 3.96. On their own k-mesh, these sums have 0.37 states per eV and atom at the Fermi level.", "The resistivity times λ is 15.1 × 10⁻¹⁶ Ω m² in the ab plane and 56.2 along c, with a harmonic mean of 20.0."]}, "run_times": {"this_property": ["r²SCAN single point with band energies (10 atoms, 196 k-points, bands at 50 k-points): 34 s on 4 vCPUs (AMD EPYC).", "r²SCAN single point with band energies, 4 runs (10 atoms, 196 k-points): from 16 s (bands at 105 k-points) to 40 s (bands at 320 k-points) on 16 vCPUs (AMD EPYC), summing to 1.8 min.", "BoltzTraP2, band interpolation and Boltzmann transport, 3 runs (10 atoms, 6 bands): from 4 s (50 irreducible k-points) to 5 s (252 irreducible k-points) on 4 vCPUs (AMD EPYC), summing to 14 s.", "Together these used 32 vCPU-minutes."]}}